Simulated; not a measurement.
{"formula": "Ag3AuSeS", "space_group": "I2_13", "property": "band gap under pressure", "method": {"name": "r²SCAN, from cells of slightly less and more volume with the shape and atoms relaxed, at 0 K", "program": "dft", "known_error": "In our tests of r²SCAN on nine mostly stiff crystals without moments, the gap's dE/d ln V was on average 1.0 eV from the measured one and its dE/dP 7 meV per GPa, though a soft crystal's error per GPa can be many times that."}, "notes": ["The slopes leave out spin–orbit coupling, which can change them.", "The remaining notes are on the crystal's structure and ground state.", "r²SCAN puts Cu's and Ag's filled d levels too high, so such a compound's gap is typically 0.6 to 1.1 eV too narrow, and can close."], "values": {"gap_slope_with_pressure_meV_per_GPa": 30.4, "gap_slope_with_log_volume_eV": -1.82, "least_direct_gap_slope_with_log_volume_eV": -1.82, "hydrostatic_bulk_modulus_GPa": 59.9}, "structure": {"cell": {"a": 9.905}, "sites": [["Ag", "12b", 0.3694, 0, 0.25], ["Ag", "12b", 0.8633, 0, 0.25], ["Au", "8a", 0.1245, 0.1245, 0.1245], ["Se", "8a", 0.4808, 0.4808, 0.4808], ["S", "8a", 0.2622, 0.2622, 0.2622]], "relaxed_in": "r²SCAN", "starting_structure": "a calculated one from the Materials Project"}, "ground_state": {"method": "r²SCAN", "program": "dft", "energy_above_hull_meV_per_atom": 5, "band_gap_eV": 0.49, "band_gap_with_spin_orbit_eV": 0.51, "magnetic_order": "none"}, "notes_on_the_results": {"notes": ["With 2% less and more volume (steps of 0.02 in ln V), and the shape and atoms relaxed, the pressure changes by +1.26 and −1.13 GPa, which is a bulk modulus of 59.9 GPa.", "The r²SCAN gap changes by +38 meV when squeezed and by −35 meV when stretched, so dE/d ln V is −1.82 eV and dE/dP is 30.4 meV per GPa.", "The gap stays direct, so the least direct gap has nearly the same slope."]}, "run_times": {"this_property": ["r²SCAN relaxation in a fixed cell, 3 runs (24 atoms, 5×5×5 k-mesh): from 32 s (4 steps) to 54 s (5 steps) on 16 vCPUs (AMD EPYC), summing to 2.1 min.", "r²SCAN single point with band energies, 3 runs (24 atoms, 4×4×4 k-mesh): from 36 s (bands at 8 k-points) to 37 s (bands at 7 k-points) on 4 vCPUs (AMD EPYC), summing to 1.8 min.", "Together these used 41 vCPU-minutes."]}}